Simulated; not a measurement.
{"formula": "HoYNBr3", "space_group": "C2/m", "property": "orbital make-up of the electronic states", "method": {"name": "r²SCAN+rVV10, with Löwdin's projections of the states", "program": "our DFT code", "known_error": "In our tests on 61 crystals, our DFT code and VASP agreed within 0.05 eV on a centre and 1 point on a share nine times in ten, but another choice of orbitals often changes a share by 10 to 60% of itself, and typically moves a centre by 0.1 eV, or by 0.3 for an early metal's d and 0.7 for a metal's p."}, "notes": ["Our DFT code projects the states on free atoms' orbitals, made orthogonal by Löwdin's method, and our own script averages over energy, so counts and shares are approximate.", "A shell's centre is the mean energy of the middle 80% of its filled states, over all its element's atoms, and its marks are the means around their 10% and 90% points. Its count includes its share of the bonds, so a formally empty shell has one too.", "What a shell has below the lowest energy that is counted, as in the 2s bands of N, O and F, is left out, so its count can be short.", "Energies are from the valence-band top, and states are counted down to −12 eV. A shell may have gaps between its marks, so its centre is a mean and needn't be a level. Weight in a distant band can pull a mark far out, and the centre too.", "The shares of the highest filled and the lowest empty state are means over any states that are degenerate with them. Those within 0.3 eV can differ, since a flatter band nearby can outweigh that state.", "The rest of the states lies in shells that aren't named, such as most elements' outer s, or in no orbital, as between the atoms. Most metals' empty p shells aren't projected on, so their neighbours' counts and shares take in part of that weight.", "The d shells of Ho and Y are wide enough to take in part of the neighbours' states, so their weight in the filled states can be too high.", "These states are calculated without spin–orbit coupling, which would split Br 4p.", "The remaining notes are on the crystal's structure and ground state.", "Ho is calculated as trivalent, with its 4f electrons held in the core, so their moment and levels are left out. Its PAW file is pslibrary's, regenerated with an added f projector that was set by agreement with VASP.", "The gap in r²SCAN+rVV10 is usually too narrow, but the 4f levels that are left out, above all Pr's and Tb's, can really lie inside a wide gap, and make the real one narrower still."], "structure": {"cell": {"a": 16.848, "b": 3.838, "c": 10.984, "beta": 121.42}, "sites": [["Ho", "4i", 0.0803, 0, 0.4561], ["Y", "4i", 0.3663, 0, 0.214], ["N", "4i", 0.0734, 0, 0.6532], ["Br", "4i", 0.1626, 0, 0.0151], ["Br", "4i", 0.2764, 0, 0.3841], ["Br", "4i", 0.4509, 0, 0.7584]], "relaxed_in": "r²SCAN+rVV10", "starting_structure": "a calculated one from the Open Quantum Materials Database"}, "values": {"filled_shells": {"Ho 5d": {"electrons_per_atom": 1.7, "centre_eV": -2.42, "lower_mark_eV": -7.5, "upper_mark_eV": -0.6}, "Y 4d": {"electrons_per_atom": 1.5, "centre_eV": -2.26, "lower_mark_eV": -6.6, "upper_mark_eV": -0.7}, "N 2p": {"electrons_per_atom": 4.1, "centre_eV": -1.04, "lower_mark_eV": -2.5, "upper_mark_eV": -0.3}, "Br 4p": {"electrons_per_atom": 5.3, "centre_eV": -2.6, "lower_mark_eV": -3.9, "upper_mark_eV": -1.2}}, "shares_within_0.3_eV_of_the_valence_band_top_percent": {"N 2p": 73, "Br 4p": 12, "Ho 5d": 6, "Y 4d": 6, "the rest": 3}, "shares_within_0.3_eV_of_the_conduction_band_bottom_percent": {"Ho 5d": 53, "Br 4p": 16, "Y 4d": 16, "N 2p": 2, "the rest": 12}, "shares_of_the_highest_filled_state_percent": {"N 2p": 80, "Br 4p": 7, "Ho 5d": 6, "Y 4d": 3, "the rest": 4}, "shares_of_the_lowest_empty_state_percent": {"Ho 5d": 53, "Br 4p": 16, "Y 4d": 16, "N 2p": 1, "the rest": 13}}, "ground_state": {"method": "r²SCAN+rVV10", "program": "our DFT code", "energy_above_hull_meV_per_atom": 3, "magnetic_order_without_4f_moments": "none"}, "run_times": {"this_property": ["Our DFT code, r²SCAN+rVV10 single point with density of states (12 atoms, 7×7×7 k-mesh, 15×15×15 k-mesh for the density of states): 2.8 min on 16 vCPUs (Intel Xeon)."]}}